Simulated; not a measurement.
{"formula": "BaVO3", "space_group": "Pm-3m", "property": "shifts of the vibrations at Γ with pressure", "method": {"name": "harmonic modes at Γ, from force constants by displacements in r²SCAN+U, in cells with 2% less and more volume, with the shape and atoms relaxed, in the same magnetic order", "program": "The DFT code, with our own scripts for the modes and their slopes", "known_error": "In our only test on a metal, Sb, the slope was nearly twice the measured one, while in 14 insulators without moments, half of 62 measured slopes, all under 10 cm⁻¹ per GPa, were met within 0.4."}, "notes": ["A Grüneisen parameter is −d ln ν/d ln V, and a slope is that times the frequency over the bulk modulus, both at zero pressure and 0 K.", "In our tests, two codes' Grüneisen parameters differed by up to 0.15 for lines above 170 cm⁻¹, and mostly by up to 0.4 for those from 90 to 150, and none under 90 was compared. For a line near 90 cm⁻¹ that pressure softens fast, they were −5.9 and −4.4.", "The k-points can move a metal's low modes far: in our tests a denser mesh raised one by half in one metal, and made a large imaginary one real in another.", "The remaining notes are on the crystal's structure and ground state.", "A real form can lie above another if it is made at high pressure or temperature. DFT can also misrank two forms, as r²SCAN puts rutile above anatase, and hcp Co above bcc.", "r²SCAN+U can choose the wrong magnetic order, or give one to a crystal that really has none.", "A U can give moments to a compound with one d electron that really has none, as it does the metal SrVO₃, and VO₂, whose ions really pair."], "caution": "Some of these results are doubtful; see the notes after them.", "structure": {"cell": {"a": 3.939}, "sites": [["Ba", "1a", 0, 0, 0], ["V", "1b", 0.5, 0.5, 0.5], ["O", "3c", 0, 0.5, 0.5]], "relaxed_in": "r²SCAN+U (U = 1 eV on V)", "starting_structure": "a calculated one from the Materials Project"}, "values": {"highest_mode_slope_cm-1_per_GPa": 3.1, "highest_mode_gruneisen_parameter": 1.18, "least_gruneisen_parameter_of_modes_from_50_cm-1": 0.9, "modes": [{"frequency_cm-1": 159, "symmetry": "T1u", "allowed_in": "infrared", "gruneisen_parameter": 18.8, "slope_cm-1_per_GPa": 16.3, "kinetic_energy_and_motion": "V 58%, O 40%; stretches V–O"}, {"frequency_cm-1": 189, "symmetry": "T1u", "allowed_in": "infrared", "gruneisen_parameter": 2.75, "slope_cm-1_per_GPa": 2.8, "kinetic_energy_and_motion": "O 44%, Ba 40%, V 16%"}, {"frequency_cm-1": 352, "symmetry": "T2u", "allowed_in": "neither Raman nor infrared", "gruneisen_parameter": 0.9, "slope_cm-1_per_GPa": 1.7, "kinetic_energy_and_motion": "O 100%"}, {"frequency_cm-1": 488, "symmetry": "T1u", "allowed_in": "infrared", "gruneisen_parameter": 1.18, "slope_cm-1_per_GPa": 3.1, "kinetic_energy_and_motion": "O 95%"}], "bulk_modulus_GPa": 184}, "ground_state": {"method": "r²SCAN+U", "program": "dft", "energy_above_hull_meV_per_atom": 95, "magnetic_order": "ferromagnetic"}, "notes_on_the_results": {"notes": ["If it's really a metal, free electrons largely hide the infrared lines.", "Its harmonic spectrum, by frozen waves, has a mode of 430i cm⁻¹ at X, so the crystal may distort at 0 K, and all of this is for the undistorted structure. r²SCAN can invent an imaginary mode in a magnetic metal: in our test it gave a stable ferromagnet (hcp Co) a large one, in two programs.", "The remaining notes are on the crystal's structure and ground state.", "Another structure of this formula, one from the Materials Project in space group C2, lies 29 meV per atom below the crystal.", "The lowest calculated mixture of competing phases rests on the fitted energy of V, with which that metal's compounds are usually off by 0.1 eV for each of its atoms, and seldom by over 0.3. Alloys and other metal-rich compounds of V are left out in r²SCAN+U, and one of them might lower the mixture.", "The V ions lie on a symmetry axis and, by a rough count from the net moment, may have their d level partly filled, and no run started from a Jahn–Teller distortion that alternates from ion to ion. So r²SCAN+U could have missed a gap that needs such a distortion, or an order of the orbitals or charges.", "The crystal comes out as a metal with its U, which suits insulators: a U favours moments, and an order of charges or orbitals that would open a gap can be missed."]}, "run_times": {"this_property": ["r²SCAN+U relaxation in a fixed cell, 3 runs (5 atoms, 1,458 k-points, spin-polarised, 1 step): 13 to 14 s each on 4 vCPUs (AMD EPYC), summing to 41 s.", "r²SCAN+U finite-difference Γ-point phonons with their ground state, 3 runs (5 atoms, 1,458 k-points, spin-polarised): 44 to 50 s each on 16 vCPUs (AMD EPYC), summing to 2.3 min.", "Together these used 40 vCPU-minutes."]}}